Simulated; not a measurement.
{"formula": "MgZnZrO4", "space_group": "Imma", "property": "lattice thermal conductivity", "of": {"temperature_K": 600}, "method": {"name": "the phonons' Boltzmann equation with three-phonon, four-phonon and isotope scattering, and wave-like tunnelling between branches, on forces from r²SCAN", "program": "The DFT code, phono3py 4.13 and FourPhonon 1.3, with our own scripts for the force constants", "known_error": "In our test of r²SCAN near 300 K on 7 crystals with such strongly damped phonons, it was typically a factor of 1.4 from the measured value, and mostly too low."}, "notes": ["The crystal is taken as perfectly ordered, and any mixing of its elements on one kind of site, as in a solid solution, would usually lower the conductivity, and greatly if their masses differ widely.", "The conductivity is a mean over directions, for the perfect lattice as it is at 0 K, whether or not that survives to this temperature.", "The force constants were fitted to the forces in 100 randomly displaced supercells, with Born charges found by perturbation theory with r²SCAN.", "The strongest bonds set the cubic forces' share, which says little of a loosely held atom.", "The carriers' medians are weighted by the heat that each mode carries, and that of the free path needn't be the product of the other two. These medians follow whichever modes still carry the heat, so more scattering can raise them.", "Branches are counted from the lowest at each wavevector.", "The phonons' mesh has 630 wavevectors, and a listed mode's share of the heat is that of all its equivalent wavevectors together. The modes nearest Γ also stand for the longer waves that the mesh misses, so their shares, and those of the lowest frequencies, depend on the mesh.", "Tunnelling between branches is in the conductivity, and is left out of the shares of the heat and of the medians.", "Wavevectors q are in the reciprocal axes of the conventional cell.", "The remaining notes are on the crystal's structure and ground state.", "The gap in r²SCAN is typically 20 to 30% too narrow, by our tests."], "caution": "Some of these results are doubtful; see the notes after them.", "values": {"conductivity_W_per_m_K": 4.9, "conductivity_by_axis_W_per_m_K": {"a": 4.7, "b": 5.8, "c": 4.1}, "isotopically_pure_conductivity_W_per_m_K": 4.9, "conductivity_in_100_nm_grains_W_per_m_K": 3.5, "conductivity_by_axis_within_one_100_nm_grain_W_per_m_K": {"a": 3.4, "b": 4.2, "c": 2.9}, "frequency_below_which_heat_is_carried_in_100_nm_grains_cm-1": {"50%": 83, "90%": 259}, "percent_of_heat_by_the_lowest_three_branches_in_100_nm_grains": 65, "lattice_thermal_diffusivity_mm2_per_s": 1.5, "isochoric_heat_capacity_MJ_per_m3_K": 3.29, "heat_carriers": {"median_free_path_nm": 31, "median_speed_km_per_s": 3.6, "median_lifetime_ps": 7.8, "percent_of_heat_capacity_that_carries_half_the_heat": 0.4}, "frequency_below_which_heat_is_carried_cm-1": {"50%": 68, "90%": 220}, "percent_of_heat_by_frequency_cm-1": {"0 to 50": 31, "50 to 100": 43, "100 to 150": 9, "150 to 200": 5, "200 to 250": 5, "250 to 300": 2, "over 300": 5}, "percent_of_heat_by_branch": {"1": 24, "2": 31, "3": 20, "4": 5, "5": 3, "6": 1, "7 to 42": 17}, "modes_that_carry_the_most_heat": [{"branch": 2, "at": "q = (0, 1/7, 0)", "equivalent_wavevectors": 2, "frequency_cm-1": 33, "speed_km_per_s": 4.3, "lifetime_ps": 55, "percent_of_heat": 3.8}, {"branch": 3, "at": "q = (1/9, 0, 0)", "equivalent_wavevectors": 2, "frequency_cm-1": 41, "speed_km_per_s": 6.5, "lifetime_ps": 30, "percent_of_heat": 3.5}, {"branch": 3, "at": "q = (0, 1/7, 0)", "equivalent_wavevectors": 2, "frequency_cm-1": 61, "speed_km_per_s": 7.8, "lifetime_ps": 14, "percent_of_heat": 3.3}, {"branch": 3, "at": "q = (1/9, 0, 1/5)", "equivalent_wavevectors": 4, "frequency_cm-1": 68, "speed_km_per_s": 6.6, "lifetime_ps": 11, "percent_of_heat": 2.8}, {"branch": 1, "at": "q = (1/9, 1/7, 0)", "equivalent_wavevectors": 4, "frequency_cm-1": 40, "speed_km_per_s": 4.0, "lifetime_ps": 30, "percent_of_heat": 2.8}, {"branch": 2, "at": "q = (1/9, 0, 0)", "equivalent_wavevectors": 2, "frequency_cm-1": 24, "speed_km_per_s": 3.9, "lifetime_ps": 65, "percent_of_heat": 2.7}, {"branch": 2, "at": "q = (1/9, 1/7, 1/5)", "equivalent_wavevectors": 8, "frequency_cm-1": 53, "speed_km_per_s": 4.0, "lifetime_ps": 15, "percent_of_heat": 2.6}, {"branch": 2, "at": "q = (0, 0, 1/5)", "equivalent_wavevectors": 2, "frequency_cm-1": 33, "speed_km_per_s": 4.0, "lifetime_ps": 41, "percent_of_heat": 2.5}], "heat_capacity_weighted_anharmonic_linewidth_percent_of_frequency": 5.3, "cubic_forces_at_classical_thermal_displacements_percent_of_harmonic": 24, "four_phonon_percent_of_heat_carrying_phonons_scattering": 10, "tunnelling_percent_of_conductivity": 13}, "structure": {"cell": {"a": 6.015, "b": 6.316, "c": 8.651}, "sites": [["Mg", "4c", 0.25, 0.25, 0.25], ["Zn", "4e", 0, 0.25, 0.638], ["Zr", "4a", 0, 0, 0], ["O", "8h", 0, 0.0184, 0.2393], ["O", "8i", 0.2327, 0.25, 0.0047]], "relaxed_in": "r²SCAN", "starting_structure": "a calculated one from the Alexandria database"}, "ground_state": {"method": "r²SCAN", "program": "dft", "energy_above_hull_meV_per_atom": 77, "magnetic_order": "none"}, "notes_on_the_results": {"notes": ["The conductivity would be 10% higher without four-phonon scattering, and unchanged in the relaxation-time approximation.", "Our own correction for the longest sound waves, which phono3py's mesh samples poorly, gives 15% of the conductivity.", "The grains' walls are taken to scatter every phonon. The conductivity in grains includes 0.63 W/(m K) of tunnelling, which was calculated again with the walls' scattering added to the modes' widths. The values by axis within one grain include tunnelling.", "Tunnelling isn't calculated again for the mean values without four-phonon scattering and with one isotope of each element, but is held at 0.62 W/(m K).", "By the fitted force constants, the lowest optical mode at Γ is 80 cm⁻¹, moving the atoms mostly along a, with 84% of its kinetic energy on Zr; and the lowest mode of the waves that double the cell, at q = (1/2, 0, 1/2), is 70 cm⁻¹, with 75% of its kinetic energy on Zr and 14% on Zn. A mode can be low because its atoms are heavy, so these shares needn't show which atom is held most loosely.", "At 600 K its phonons are strongly damped. Heat then also shifts their frequencies, which is left out, and can change the value by a third or more.", "A separate calculation of its harmonic spectrum, by frozen waves, found no imaginary mode at its own wavevectors."]}, "run_times": {"this_property": ["Drawing of randomly displaced supercells: 2 s on 4 vCPUs (AMD EPYC).", "r²SCAN single point, 78 runs: from 16 s (42 atoms, 4 k-points) to 61 s (70 atoms, 4 k-points) on 4 vCPUs (Intel Xeon), summing to 41 min.", "r²SCAN single point, 26 runs: from 6 s (56 atoms, 2×2×2 k-mesh) to 29 s (70 atoms, 12 k-points) on 16 vCPUs, summing to 6.2 min.", "r²SCAN DFPT permittivity and Born charges with their ground state (14 atoms, 4×4×4 k-mesh, further k-points of its own for the field's response): 10 s on 16 vCPUs (Intel Xeon).", "phono3py and FourPhonon, phonon Boltzmann transport with three-phonon scattering and randomly sampled four-phonon processes, after a fit of force constants to given forces (14 atoms, 630 three-phonon q-points): 4.6 min on 16 vCPUs (AMD EPYC).", "Together these used 5.6 vCPU-hours."]}}